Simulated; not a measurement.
{"compound": "CdBr2", "formula": "Br2Cd", "g_per_mol": 272.2, "ligands_with_charges_guessed_from_their_bond_lengths": {"Br": "[Br-]"}, "crystal": "The start is a measured structure (Wyckoff, 1963, Crystal Structures 1 239; COD 9009124). As it's used here, it's in R-3m and is made of endless layers, with 1 Br2Cd in a primitive cell.", "method": "Plane-wave PAW DFT in VASP 6.6.1, at 520 eV, without spin–orbit coupling. rev-vdW-DF2 relaxed the crystal, with its cell and in its starting symmetry unless a mode at Γ proved clearly unstable, and the free molecule. r²SCAN-D4, r²SCAN+rVV10 and, in all but the dearest crystals, PBE0-D4 are single points on those structures. The compound is taken to stay this crystal and to evaporate whole: melting, other crystal forms, the loss of a ligand and decomposition weren't calculated, so a value doesn't show that it can be sublimed. Each molecule is in a cube that keeps it over 9 Å from its images, with a dipole correction. The crystal's k-mesh is 4×4×4 for its energies, in a primitive cell of 4.0×4.0×6.7 Å. PBE0's exact exchange is cut off at 7 Å in both phases. No other size of molecule was tried in the vapour. Every method shares rev-vdW-DF2's harmonic vibrations. The crystal has no thermal expansion or disorder, which overstates the entropy of sublimation and the pressure. The gas is ideal, with one conformer and any mirror image. Above its melting point the real pressure is the liquid's, which is lower. The vibrations come from finite differences, of 0.007 Å in the gas and 0.007 Å in the crystal, in a cell of 48 atoms at one k-point, with Phonopy and no dipole–dipole correction. Imaginary modes count as real, and none as under 8 cm⁻¹.", "known_errors": ["In a check against measurements, rev-vdW-DF2 met our marks for enthalpies and temperatures, but missed our mark for changes between like compounds. They're mostly halides, carbonyls, cyclopentadienyls and β-diketonates, with no amide or alkoxide. Some vibrations, single points and gases' shapes were redone after its first scores.", "On 69 measured crystals the enthalpy's mean error was 13% in rev-vdW-DF2, 13% in r²SCAN-D4, 19% in r²SCAN+rVV10 and 11% in PBE0-D4, with biases of +8%, +3%, +17% and +3%. Part of that is the measurements', as two of one compound differ by 13% on average, in the 39 that have several. In rev-vdW-DF2 the change between 92 like pairs was off by 14 kJ/mol (81% of its mean size), with the right sign in 40 of the 53 changes of 10 kJ/mol or more.", "On 29, the kelvins at which a measured pressure is reached were off by 8%, 12%, 8% and 12%, in that order of methods, and the pressures by a mean 1.0, 1.6, 1.0 and 1.7 powers of ten. For the 16 metal-organics, hypothetical packings included, log10 of the calculated pressure over the measured one averaged +1.2, +1.9, +0.1 and +2.4, and 9 M(acac)3's entropies of sublimation were 12 to 20% too high, which r²SCAN+rVV10's high enthalpies offset.", "Hypothetical packings were off by 24% in 25 enthalpies and 15% in 6 temperatures, in rev-vdW-DF2. The worst temperature, ZrBr4's, was off by -44%.", "A second DFT program, our DFT code, repeated 44 early crystals' static energies on the same structures. It differed by a mean 1.5% in r²SCAN+rVV10, but was always lower in rev-vdW-DF2: by 4 to 7% for compounds with carbon, and by up to 18% for halides.", "In small crystals, 680 eV (six tested) or finer grids (five) moved the static energies by 0.6% at most. Another 3 Å on the least vacuum and the mesh's least repeat (eleven) moved them by up to 0.3%, or 2% in SbI3. A larger cell for the vibrations moved six crystals' entropies by up to 1.6%, and their lowest optical modes by up to 7%, but in 39 whose first cell had forces of over 0.04 eV/Å it moved the entropy by up to 6%, and in 17 of those a low mode by 10 to 58%. ", "For a random 30 early molecules of over 35 atoms, a longer search of the gas's shapes, from another seed, gained at most 0.6 kJ/mol (0.3% of the static energy). "], "spin": {"net_unpaired_electrons": "0", "about": "No other spin of the crystal's own molecule was calculated."}, "sublimation": [{"change": "CdBr2, crystal → CdBr2, gas", "static_energy_kJ_per_mol": {"rev-vdW-DF2": 153.1, "r²SCAN-D4": 168.6, "r²SCAN+rVV10": 180.2, "PBE0-D4": 171.2, "range": "27.1 kJ/mol, 16% of their mean size"}, "enthalpy_at_298_K_kJ_per_mol": {"rev-vdW-DF2": 149.5, "r²SCAN-D4": 165.1, "r²SCAN+rVV10": 176.7, "PBE0-D4": 167.7, "range": "27.2 kJ/mol, 17% of their mean size"}, "entropy_at_298_K_and_1_bar_J_per_mol_K": 168, "zero_point_change_kJ_per_mol": -1.5}, {"change": "2 CdBr2, crystal → Cd2Br4 (the dimer), gas", "static_energy_kJ_per_mol": {"rev-vdW-DF2": 229.1, "r²SCAN-D4": 244.5, "r²SCAN+rVV10": 263.9, "PBE0-D4": 253.6, "range": "34.8 kJ/mol, 14% of their mean size"}, "enthalpy_at_298_K_kJ_per_mol": {"rev-vdW-DF2": 224.3, "r²SCAN-D4": 239.8, "r²SCAN+rVV10": 259.1, "PBE0-D4": 248.8, "range": "34.8 kJ/mol, 14% of their mean size"}, "entropy_at_298_K_and_1_bar_J_per_mol_K": 229, "zero_point_change_kJ_per_mol": -2.2}], "vapour_pressure_over_the_crystal": {"°C": [25, 350, 400, 450], "log10_Pa": {"rev-vdW-DF2": [-12.4, 1.1, 2.0, 2.8], "r²SCAN-D4": [-15.2, -0.2, 0.8, 1.6], "r²SCAN+rVV10": [-17.2, -1.2, -0.1, 0.8], "PBE0-D4": [-15.6, -0.4, 0.6, 1.4], "range": [4.8, 2.3, 2.1, 2.0]}, "K_at_which_it_is_133_Pa_(1_Torr)": {"rev-vdW-DF2": 681, "r²SCAN-D4": 755, "r²SCAN+rVV10": 810, "PBE0-D4": 767, "range": "129 K, 17% of their mean size"}, "share_of_the_molecules_there": {"CdBr2": {"rev-vdW-DF2": 1.0, "r²SCAN-D4": 0.99, "r²SCAN+rVV10": 0.99, "PBE0-D4": 1.0}, "Cd2Br4 (the dimer)": {"rev-vdW-DF2": 0.0027, "r²SCAN-D4": 0.0094, "r²SCAN+rVV10": 0.0065, "PBE0-D4": 0.0042}}}, "parts_of_the_first_static_energy_kJ_per_mol": {"the_D4_term_of_r²SCAN-D4": 27.7, "the_D4_term_of_PBE0-D4": 70.0}, "in_rev-vdW-DF2": {"crystal": {"density_g_per_cm3": 5.129, "lowest_optical_modes_at_Γ_cm-1": "73 73 106 106 142 157", "space_group": "R-3m", "hall_symbol": "-R 3 2\"", "cell_Å_and_degrees": [4.021, 4.021, 18.88, 90.0, 90.0, 120.0], "fractional_sites": "Cd 0.0000 0.0000 0.0000; Br 0.3333 0.6667 0.9165"}, "gas": {"CdBr2": {"search": "The learned potential OrbMol-v2 relaxed 16 shaken starts, with its groups turned and its ligands swung about the metal. DFT relaxed the shape that it has in the crystal's start, and the potential's lowest. They ended within 0.3 kJ/mol.", "net_unpaired_electrons": 0, "ligand_atoms_at_bonding_distance": "Cd has 2 Br", "dipole_D": 0.01, "symmetry_within_0.3_Å": {"symmetry_number": 2}, "lowest_modes_cm-1": "61 61 197 308", "structure_Å": "Cd 0.002 0.000 0.002; Br -1.452 1.558 1.136; Br 1.450 -1.558 -1.139"}, "Cd2Br4 (the dimer)": {"search": "The learned potential OrbMol-v2 relaxed 24 shaken starts, with its groups turned and its ligands swung about the metal. DFT relaxed the shape that it has in the crystal's start, and the potential's lowest. They ended within 0.3 kJ/mol.", "net_unpaired_electrons": 0, "ligand_atoms_at_bonding_distance": "Cd has 3 Br (×2)", "dipole_D": 0.0, "symmetry_within_0.3_Å": {"symmetry_number": 4}, "lowest_modes_cm-1": "12 25 31 50 63 66 133 149 166 171 254 263", "structure_Å": "Cd 0.948 1.199 0.983; Cd -0.948 -1.199 -0.983; Br 2.221 2.809 2.305; Br -2.221 -2.809 -2.305; Br -0.756 1.433 -1.018; Br 0.756 -1.433 1.018"}}}, "doubts": ["Some of these results are doubtful; see the notes after them."], "notes_on_the_results": {"doubts": ["The relaxed volume is unusually far from the measured one."]}, "run_times": ["rev-vdW-DF2 relaxation of a crystal and its cell in VASP (3 atoms): 29 s on 16 vCPUs (AMD EPYC).", "rev-vdW-DF2 force constants of a crystal by finite differences in VASP (48 atoms): 236 s on 16 vCPUs (Intel Xeon).", "phonons and free energies from the force constants, in Phonopy (3 atoms): 3 s on 4 vCPUs (AMD EPYC).", "single points on a crystal, up to r²SCAN+rVV10, in VASP (3 atoms): 44 s on 16 vCPUs (AMD EPYC).", "single points on a crystal, up to PBE0, in VASP (3 atoms): 258 s on 16 vCPUs (AMD EPYC).", "a search of a molecule's shapes, with the learned potential OrbMol-v2, 2 runs (3 to 6 atoms): 16 to 21 s each on 8 vCPUs (Intel Xeon).", "rev-vdW-DF2 relaxation of a molecule in VASP, 4 runs (3 to 6 atoms): 108 to 284 s each on 16 vCPUs (AMD EPYC).", "rev-vdW-DF2 force constants of a molecule by finite differences in VASP, 2 runs (3 to 6 atoms): 436 to 594 s each on 16 vCPUs (AMD EPYC).", "single points on a molecule, up to r²SCAN+rVV10, in VASP, 2 runs (3 to 6 atoms): 124 to 167 s each on 16 vCPUs (AMD EPYC).", "single points on a molecule, up to PBE0, in VASP, 2 runs (3 to 6 atoms): 110 to 113 s each on 16 vCPUs (AMD EPYC)."]}